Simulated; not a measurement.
{"property": "how strain changes a point defect's energies", "host": "WC-type TaN", "formula": "TaN", "defect": "F on a site of N", "symbol": "F_N", "method": "Plane-wave PAW DFT, in a supercell of 96 sites with 5×5×4 k-points, Methfessel–Paxton smearing of 0.2 eV and the defect's own symmetry, at 0 K and without vibrations, dispersion or spin–orbit coupling. It started on that site and was rattled and relaxed, and no other site was searched. PBEsol relaxed the atoms to 0.005 eV/Å without strain, and to 0.01 at each strain of the series. r²SCAN and RPBE each moved the atoms again, without strain. Each method has its own lattice and elastic constants, and its cutoff's middle is 510 eV in PBEsol, 570 eV in r²SCAN and 510 eV in RPBE. Each relaxed cell was searched for lower electronic states of that symmetry. A strained one starts from the unstrained structure and magnetic order, so another form may come lower under strain. Dipoles come from the stress less the perfect supercell's, averaged over the defect's own symmetry.", "known_error": "On about 4×4×4 k-points the main method (PBEsol, or RPBE in Fe, Co and Ni) missed 63 measured volumes of solutes and vacancies in elemental metals by just over 25% of their mean size on average, with every clear sign right, which narrowly fails a mark that was set beforehand. It was worst in iron and for both vacancies that were checked, whose contractions came out about twice the measured ones. No compound was checked. The series' departures from straight lines depend on the k-mesh, and are unsure.", "definitions": "Strain and stress are positive in tension. The conventional cell's a lies along x and its b in the plane of x and y, and tensors are listed as xx, yy, zz, yz, xz and xy. The elastic dipole is minus the formation energy's slope in the strain, with the atoms' chemical potentials fixed. The relaxation volume is that energy's slope in the pressure, where 1 Å³ is 6.24 meV/GPa. It's the crystal's change of volume at a fixed number of sites. An atom's listed neighbours are only its nearest, and may leave out bonds that are over about a tenth longer. Under biaxial strain the crystal is a film on the named plane with a free face, and under uniaxial stress a bar along the named direction with free sides, both by linear elasticity.", "notes": ["In this host the slopes under biaxial strain or uniaxial stress may depend on the k-mesh. In three of eight repeats on a finer k-mesh in non-cubic metals, a single defect's slope under biaxial strain or uniaxial stress moved by 12 to 17%, while its volume held."], "host_crystal": {"space_group": "P-6m2", "a_b_c_Å": {"PBEsol": [2.924, 2.924, 2.871], "r²SCAN": [2.936, 2.936, 2.885], "RPBE": [2.964, 2.964, 2.913]}, "volume_per_atom_Å3": {"PBEsol": 10.63, "r²SCAN": 10.77, "RPBE": 11.08}, "bulk_modulus_GPa": {"PBEsol": 359, "r²SCAN": 356, "RPBE": 319}, "elastic_constants_in_PBEsol_GPa": {"C11": 666, "C12": 216, "C13": 156, "C33": 852, "C44": 254, "C66": 225}}, "structure_in_PBEsol": {"point_group_within_0.04_Å": "-6m2", "in_words": "One F has 6 Ta at 2.29 Å, and lies on a site of N, which in the perfect crystal has 6 neighbours at a mean 2.22 Å.", "nearest_atoms_Å": ["F 0.00 0.00 0.00", "Ta 1.51 0.87 1.49", "Ta 0.00 -1.74 1.49", "Ta -1.51 0.87 -1.49", "Ta -1.51 0.87 1.49", "Ta 1.51 0.87 -1.49", "Ta 0.00 -1.74 -1.49"]}, "Bader_charges_and_volumes_in_PBEsol": "F -0.82 e and 8.2 Å³; the perfect host's N -1.57 e and 9.6 Å³; the perfect host's Ta +1.57 e and 11.6 Å³", "elastic_dipole_eV": {"PBEsol": [4.7, 4.7, 13.1, 0.0, 0.0, 0.0], "r²SCAN": [3.9, 3.9, 13.8, 0.0, 0.0, 0.0], "RPBE": [5.5, 5.5, 14.9, 0.0, 0.0, 0.0]}, "relaxation_volume_Å3": {"PBEsol": 3.2, "r²SCAN": 3.1, "RPBE": 4.1}, "slopes_of_the_formation_energy": {"meV_per_%_of_biaxial_strain": {"(0 0 1)": {"PBEsol": -46, "r²SCAN": -30, "RPBE": -60}}, "meV_per_%_of_strain_under_uniaxial_stress": {"[1 0 0]": {"PBEsol": -16, "r²SCAN": -11, "RPBE": -21}}}, "agreement_of_the_methods": "Each of the defect's volumes and slopes has 3 methods. Of the 3 that aren't close to zero, they agree on every sign, and their range is a median 49% of the largest size.", "series_in_PBEsol": {"hydrostatic_pressure": {"volume_change_%": [-1.5, 0.0, 1.5], "pressure_GPa": [5.57, 0.0, -5.19], "defect": {"change_in_formation_energy_meV": [104, 0, -110], "mean_distance_from_F_to_its_6_nearest_Ta_Å": [2.274, 2.289, 2.303]}}, "biaxial_strain_on_(0 0 1)": {"strain_%": [-2.0, -1.0, 0.0, 1.0, 2.0], "stress_GPa": [-17.87, -8.59, 0.0, 7.93, 15.24], "volume_change_per_unit_strain": 1.63, "defect": {"change_in_formation_energy_meV": [48, 35, 0, -57, -138], "mean_distance_from_F_to_its_6_nearest_Ta_Å": [2.264, 2.276, 2.289, 2.302, 2.315]}}, "uniaxial_stress_along_[1 0 0]": {"strain_%": [-1.0, 0.0, 1.0], "stress_GPa": [-6.01, 0.0, 5.63], "volume_change_per_unit_strain": 0.58, "defect": {"change_in_formation_energy_meV": [18, 0, -13], "mean_distance_from_F_to_its_6_nearest_Ta_Å": [2.284, 2.289, 2.293]}}}, "run_times": ["PBEsol relaxation, in the DFT code (96 atoms): 38 s on 32 vCPUs (AMD EPYC).", "PBEsol relaxation and search for lower states of the perfect supercell, in the DFT code (96 atoms): 102 s on 32 vCPUs (AMD EPYC).", "PBEsol relaxation and search for lower states, in the DFT code (96 atoms): 392 s on 32 vCPUs (Intel Xeon).", "PBEsol relaxations and searches for lower states under strain of the perfect supercell, in the DFT code, 3 runs (96 atoms): 244 to 500 s each on 32 vCPUs (AMD EPYC).", "PBEsol relaxations and searches for lower states under strain, in the DFT code, 3 runs (96 atoms): 784 to 2,492 s each on 32 vCPUs (AMD EPYC, Intel Xeon).", "r²SCAN relaxation and search for lower states of the perfect supercell, in the DFT code (96 atoms): 177 s on 32 vCPUs (AMD EPYC).", "r²SCAN relaxation and search for lower states, in the DFT code (96 atoms): 941 s on 32 vCPUs (Intel Xeon).", "RPBE relaxation and search for lower states of the perfect supercell, in the DFT code (96 atoms): 99 s on 32 vCPUs (AMD EPYC).", "RPBE relaxation and search for lower states, in the DFT code (96 atoms): 526 s on 32 vCPUs (Intel Xeon)."]}